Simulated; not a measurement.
{"formula": "Li5V(PO4)2F2", "space_group": "P2_1/c", "property": "relaxed structure and formation energy", "method": {"name": "r²SCAN+U (U = 1 eV on V)", "program": "dft", "known_error": "On oxides and halides with a U in our tests, it missed measured formation enthalpies by 0.03 eV per atom and volumes by 1% on average. Its competing phases and elements may have used any of our builds. Put on one zero, their energies agreed within 0.13 meV per atom in nine of ten, but about one magnetic run in fifty ended in another state."}, "notes": ["A learned potential took the relaxation's first steps, and DFT finished it. No distortion of lower symmetry was looked for, except any that an order of spins or orbitals brings, so the crystal may be unstable against one.", "The hull is built from a list of measured and predicted phases of these elements, in the same method. Most of those were relaxed by a learned potential and then loosely by DFT, which in a few left the potential's cell as it was.", "The energies of the metals with a U, and of O₂, F₂ and Cl₂, each have a shift that is fitted to measured formation enthalpies.", "In our tests on fluorides of Cr and Co, the method favoured the metal's higher valence by about 0.2 eV per metal atom, which bears on the energy above the hull.", "A label such as Li1 counts that element's sites, in the structure's order.", "The formation energy is relative to bcc Li, V's fitted energy, black P (measured enthalpies usually start from red P or else from white P, which lies higher), O₂'s fitted energy and F₂'s fitted energy.", "Our list of phases has no other structure of this formula, so none was compared.", "In our tests on oxides, the gap in r²SCAN with a U missed measured ones by 0.5 eV on average, and was about as often too wide as too narrow.", "r²SCAN+U can choose the wrong magnetic order, or give one to a crystal that really has none."], "caution": "Some of these results are doubtful; see the notes after them.", "structure": {"cell": {"a": 6.362, "b": 10.755, "c": 10.357, "beta": 89.95}, "sites": [["Li", "2a", 0, 0, 0], ["Li", "2c", 0, 0, 0.5], ["Li", "4e", 0.0095, 0.166, 0.2689], ["Li", "4e", 0.2408, 0.0825, 0.7724], ["Li", "4e", 0.2446, 0.7237, 0.0258], ["Li", "4e", 0.4628, 0.6629, 0.2556], ["V", "2b", 0.5, 0, 0], ["V", "2d", 0.5, 0, 0.5], ["P", "4e", 0.2405, 0.5792, 0.7443], ["P", "4e", 0.248, 0.2448, 0.5237], ["O", "4e", 0.0454, 0.5122, 0.6951], ["O", "4e", 0.053, 0.1836, 0.4679], ["O", "4e", 0.2379, 0.7181, 0.7159], ["O", "4e", 0.2572, 0.2441, 0.6719], ["O", "4e", 0.261, 0.1186, 0.9744], ["O", "4e", 0.2619, 0.5565, 0.8915], ["O", "4e", 0.4405, 0.5176, 0.6842], ["O", "4e", 0.4426, 0.1766, 0.4651], ["F", "4e", 0.2741, 0.5293, 0.133], ["F", "4e", 0.2889, 0.625, 0.4401]], "relaxed_in": "r²SCAN+U (U = 1 eV on V)", "before_relaxation": {"source": "a measured one from the Crystallography Open Database", "space_group": "P2_1/c", "cell": {"a": 6.359, "b": 10.78, "c": 10.384, "beta": 90.02}, "sites": [["Li", "2a", 0, 0, 0], ["Li", "2c", 0, 0, 0.5], ["Li", "4e", 0.007, 0.1648, 0.2687], ["Li", "4e", 0.2408, 0.0834, 0.7715], ["Li", "4e", 0.2448, 0.7237, 0.025], ["Li", "4e", 0.4677, 0.6643, 0.2528], ["V", "2b", 0.5, 0, 0], ["V", "2d", 0.5, 0, 0.5], ["P", "4e", 0.2414, 0.5793, 0.7443], ["P", "4e", 0.2477, 0.2449, 0.5239], ["O", "4e", 0.0459, 0.5135, 0.6956], ["O", "4e", 0.0524, 0.1841, 0.4687], ["O", "4e", 0.2395, 0.7179, 0.7169], ["O", "4e", 0.2563, 0.2444, 0.6716], ["O", "4e", 0.2628, 0.1193, 0.9743], ["O", "4e", 0.2641, 0.5559, 0.8908], ["O", "4e", 0.4399, 0.5183, 0.683], ["O", "4e", 0.4416, 0.1758, 0.4664], ["F", "4e", 0.2764, 0.5286, 0.1322], ["F", "4e", 0.2885, 0.623, 0.4424]]}}, "values": {"formation_energy_eV_per_atom": -2.749, "energy_above_hull_meV_per_atom": 5, "band_gap_eV": 1.96, "gap_is_direct": true, "least_direct_gap_eV": 1.96, "density_g_per_cm3": 2.94, "volume_Å3_per_atom": 9.84, "magnetic_order": "ferrimagnetic", "kind_of_order_is_decided_in_this_method": false, "net_moment_μB_per_formula_unit": 0.0, "dimensions_of_bonding": 3, "is_polar": false, "nearest_neighbours_Å": {"P–O": 1.52, "Li–F": 1.87, "Li–O": 1.94, "V–O": 1.95}, "neighbours": {"Li1 and Li2": "4 O at 2.03 to 2.11 Å and 2 F at 2.25 to 2.36 Å [LiO₄F₂ octahedron, uneven bonds, angles 71 to 109°]", "Li3": "4 O at 2.01 to 2.10 Å and 1 F at 2.54 Å [1 more F at 2.91 Å]", "Li4": "1 F at 1.89 Å and 4 O at 2.00 to 2.19 Å [LiFO₄ square pyramid]", "Li5": "2 F at 1.87 and 2.37 Å and 4 O at 1.94 to 2.28 Å [LiF₂O₄ octahedron, uneven bonds, angles 66 to 113°]", "Li6": "4 O at 1.96 to 2.37 Å and 2 F at 2.24 and 2.26 Å", "V1 and V2": "4 O at 1.95 to 2.00 Å and 2 F at 2.00 to 2.01 Å [VO₄F₂ octahedron, angles 78 to 102°]", "P1 and P2": "4 O at 1.52 to 1.56 Å", "O1, O2, O3 and O4": "1 P at 1.52 to 1.54 Å and 3 Li at 1.94 to 2.18 Å", "O5, O6 and O7": "1 P at 1.55 to 1.56 Å, 1 V at 1.95 to 2.00 Å and 2 Li at 2.10 to 2.28 Å", "O8": "1 P at 1.56 Å, 1 V at 1.97 Å and 2 Li at 2.06 and 2.37 Å", "F1": "5 Li (1 at 1.89 and 4 at 2.25 to 2.54 Å) and 1 V at 2.01 Å", "F2": "3 Li (1 at 1.87, 1 at 2.24 and 1 at 2.36 Å) and 1 V at 2.00 Å"}, "shortest_distances_of_other_pairs_Å": {"Li–Li": 2.74, "Li–V": 2.92}, "lowest_mixture_of_other_formulas": [{"formula": "Li3PO4", "space_group": "Pmn2_1", "share_of_atoms": 0.444, "formation_energy_eV_per_atom": -2.662, "structure_is_from": "the Materials Project"}, {"formula": "LiV(PO4)F", "space_group": "P-1", "share_of_atoms": 0.444, "formation_energy_eV_per_atom": -2.739, "structure_is_from": "the Materials Project"}, {"formula": "LiF", "space_group": "Fm-3m", "share_of_atoms": 0.111, "formation_energy_eV_per_atom": -3.182, "structure_is_from": "the Materials Project"}], "energy_above_that_mixture_meV_per_atom": 5}, "measured": ["Measured at 150 K: a = 6.359 Å, b = 10.780 Å, c = 10.384 Å and β = 90.02° (Yin et al., Chemistry of Materials, 2006; COD 1101142). The relaxed volume is 0.4% smaller. In the measured cell, the relaxed fractional coordinates put every atom within 0.05 Å of its measured place.", "Measured: volume 9.89 Å³/atom (150 K, diffraction)."], "notes_on_the_results": {"notes": ["The lowest orders that were compared lie within 1 meV per magnetic atom of each other, so in this method the crystal would order only below about 10 K, if at all, unless other pairs of spins couple more strongly.", "Through its 4 O and 1 to 2 F, each Li shares faces with 0 to 3 Li and 0 to 1 V, edges with 0 to 3 Li and 0 to 2 V, and corners with 3 to 6 Li (Li–O/F–Li 96 to 155°), 0 to 1 V and 4 P. Through its 4 O and 2 F, V1 shares edges with 6 Li, and corners with 2 Li and 4 P. Through its 4 O and 2 F, V2 shares faces with 2 Li, edges with 4 Li, and corners with 4 Li and 4 P. Through its 4 O, each P shares corners with 10 Li and 2 V.", "The relaxed crystal is itself among the listed phases, one from the Materials Project, and the Materials Project or the COD lists a sample in its space group.", "The magnetic order is undecided, since the lowest states are too close to rank with confidence. Its opposed V moments are equal, as in an antiferromagnet, and it counts as ferrimagnetic only because no symmetry relates their sites.", "Occupations of the d shells' natural orbitals, out of 1 for each spin, with U = 1 eV on V: V1, majority 1.00, 0.99, 0.26, 0.19, 0.14 and minority 0.22, 0.17, 0.10, 0.06 × 2; V2, majority 0.99 × 2, 0.27, 0.18, 0.15 and minority 0.22, 0.17, 0.11, 0.06, 0.05.", "The electrons with a U may settle in several states, and this is the lowest that a search found in this cell.", "The band gap is direct, at the zone-boundary point k = (0.5, 0, 0). Both edges of the gap belong to the spin of the positive moments. The valence bands are as high at Γ, to within 0.01 eV. Here k is in the reciprocal axes of the conventional cell."]}, "run_times": {"relaxation_and_ground_state": ["The learned potential PET-OMat, first guess at the structure, which DFT may not use (72 atoms): 13 s on 4 vCPUs (AMD EPYC).", "r²SCAN+U single point, 30 runs: from 17 s (72 atoms, 12 k-points, spin-polarised, light settings) to 63 s (72 atoms, 54 k-points, spin-polarised) on 16 vCPUs, summing to 17 min.", "r²SCAN+U search for the lowest filling of the orbitals, 2 runs (72 atoms, 4 k-points, spin-polarised, light settings): 34 s to 2.0 min each on 16 vCPUs (AMD EPYC).", "r²SCAN+U relaxation (72 atoms, 16 k-points, spin-polarised, 6 steps): 57 s on 16 vCPUs (AMD EPYC).", "r²SCAN+U single point with band energies, 2 runs (72 atoms, 54 k-points, spin-polarised): 41 s (bands at 10 k-points) and 84 s (bands at 61 k-points) on 16 vCPUs (AMD EPYC).", "Together these used 6.0 vCPU-hours."]}}